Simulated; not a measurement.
{"formula": "Ag2AuGe", "space_group": "F-43m", "property": "orbital make-up of the electronic states", "method": {"name": "r²SCAN, with Löwdin's projections of the states", "program": "our DFT code", "known_error": "In our tests on 61 crystals, our DFT code and VASP agreed within 0.05 eV on a centre and 1 point on a share nine times in ten, but another choice of orbitals often changes a share by 10 to 60% of itself, and typically moves a centre by 0.1 eV, or by 0.3 for an early metal's d and 0.7 for a metal's p."}, "notes": ["Our DFT code projects the states on free atoms' orbitals, made orthogonal by Löwdin's method, and our own script averages over energy, so counts and shares are approximate.", "A shell's centre is the mean energy of the middle 80% of its filled states, over all its element's atoms, and its marks are the means around their 10% and 90% points. Its count includes its share of the bonds, so a formally empty shell has one too.", "Energies are from the Fermi level, and states are counted down to −12 eV, or −17 for Ge 4s and Ge 4p. A shell may have gaps between its marks, so its centre is a mean and needn't be a level. Weight in a distant band can pull a mark far out, and the centre too.", "Densities of states are of both spins, and are converged to about 5%, except beside narrow peaks and in dips. Those at the Fermi level are averaged over about 0.1 eV, so beside a steep edge they take in its tail.", "The rest of the states lies in shells that aren't named, such as most elements' outer s, or in no orbital, as between the atoms. Most metals' empty p shells aren't projected on, so their neighbours' counts and shares take in part of that weight.", "These states are calculated without spin–orbit coupling, which would split Au 5d."], "structure": {"cell": {"a": 6.558}, "sites": [["Ag", "4a", 0, 0, 0], ["Ag", "4c", 0.25, 0.25, 0.25], ["Au", "4b", 0.5, 0.5, 0.5], ["Ge", "4d", 0.75, 0.75, 0.75]], "relaxed_in": "r²SCAN", "starting_structure": "a calculated one from the Open Quantum Materials Database"}, "values": {"filled_shells": {"Ag 4d": {"electrons_per_atom": 9.8, "centre_eV": -4.95, "lower_mark_eV": -6.2, "upper_mark_eV": -3.5}, "Au 5d": {"electrons_per_atom": 9.7, "centre_eV": -4.72, "lower_mark_eV": -6.2, "upper_mark_eV": -3.1}, "Ge 4s": {"electrons_per_atom": 1.8, "centre_eV": -8.12, "lower_mark_eV": -10.3, "upper_mark_eV": -1.6}, "Ge 4p": {"electrons_per_atom": 3.1, "centre_eV": -3.71, "lower_mark_eV": -6.8, "upper_mark_eV": -0.7}}, "states_at_the_fermi_level_per_eV_per_atom": 0.19, "mean_states_per_eV_per_atom_in_ranges_from_the_fermi_level": {"−1.5 to 0 eV": 0.3, "−0.3 to 0 eV": 0.23, "0 to 0.3 eV": 0.18, "0 to 1.5 eV": 0.26}, "shares_at_the_fermi_level_percent": {"Ge 4p": 52, "Ag 4d": 9, "Au 5d": 8, "Ge 4s": 3, "the rest": 28}, "states_at_the_fermi_level_per_eV_per_atom_of_its_element": {"Ag 4d": 0.036, "Au 5d": 0.063, "Ge 4s": 0.022, "Ge 4p": 0.4}}, "ground_state": {"method": "r²SCAN", "program": "our DFT code", "energy_above_hull_meV_per_atom": 152, "magnetic_order": "none"}, "notes_on_the_results": {"notes": ["Within 1.5 eV of the Fermi level the density of states, per eV and atom and averaged over about 0.1 eV, is highest (0.65) at +1.45 eV. Within 1.5 eV of the Fermi level it is lowest (0.16) at +0.70 eV."]}, "run_times": {"this_property": ["Our DFT code, r²SCAN single point with density of states (4 atoms, 9×9×9 k-mesh, 17×17×17 k-mesh for the density of states): 10 s on 4 vCPUs (AMD EPYC)."]}}